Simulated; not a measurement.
{"what": "The passage of one V atom through monolayer 1H-MoS₂ with a vacancy of one Mo and three of its S neighbours (cut from the upper face).", "series": ["Metals through monolayer 1H-MoS₂ with a vacancy of one Mo and three of its S neighbours (cut from the upper face) (the metal changes)", "V through openings in monolayer 1H-MoS₂ (the opening changes)"], "method": "Plane-wave PAW DFT in our DFT code, with a smooth cutoff about 450 eV, Gaussian smearing of 0.01 eV, a dipole correction and a search for lower electronic states at each minimum and top. Structures, and every value that names no other method, are from r²SCAN+rVV10 on Γ alone, at its own lattice constant. The values of HSE06+rVV10, rev-vdW-DF2, RPBE are single points at those structures, and not their own minima or saddles. HSE06's rVV10 has our DFT code's own fitted damping. RPBE has no dispersion. Each value under energies includes the change that r²SCAN+rVV10 gave on a Γ-centred 3×3 k-mesh. The periodic cell is neutral, with one guest, and the sheet free-standing, with no substrate, metal film or field. Energies are static, with no zero-point or thermal terms, and with collinear spin and no spin–orbit coupling.", "search": "The learned potential PET-MAD-S 1.6 proposed the structures: it dropped the atom on up to ten spots of each face (or of one, where they're alike) and put it at 16 random places in the sheet, all within 2.4 Å of the defect's middle. The minima and tops given here were then relaxed in r²SCAN+rVV10, with every atom free and the cell fixed, the tops by a climbing elastic band. The atom was also dropped into the widest channel, and straight over the potential's best landing, in r²SCAN+rVV10 itself. The path is the lowest over all those hops, which may be joined through copies by symmetry. Hops that looked far lower than the highest weren't climbed. No path was tried on which the atom stays behind in place of one of the sheet's, so a lower route may exist.", "lab_check": "The barriers are unchecked, as we found no measured one for a metal's passage through a known opening. Against related measurements, mostly on supported sheets or bulk crystals, r²SCAN+rVV10 missed two of our marks. Taking a top under the free atom's energy plus 0.3 eV as passable, it gave 4 of 5 reported outcomes (3 of them inferred with DFT's help), but not the only one that was blocked, Au at bilayer silica. For K on graphene it gave a binding 46% (0.46 eV) stronger, and a height just over 7% lower, than those on graphite, against marks of 25% and 7%. It met our marks on 6 bond lengths in graphene's holes (1.2% off on average; 4 are EXAFS fits of N-doped carbon powders) and on adatoms' sites and magnetism (5 of 6 right, but not Co's site).", "known_errors": "The search can miss a lower path or minimum. A second one, with other random starts and twice the effort, moved 5 of 58 random cases' barriers by over 0.1 eV: one down by 0.4 eV (53%), and four up by 8 to 14%. Another learned potential led DFT to a barrier over 0.1 eV lower in 2 of 27 (by 4 to 5%), and to such a deeper minimum in 1 of 28 (by 7% of its binding). Cells about twice as large moved 10 barriers by 0.05 eV on average (1.5% of their mean, but 45% of the smallest), and their binding energies by up to 7%, though the cases that depend most on the k-mesh weren't among them. In 4 cases VASP, on the same structures, differed by up to 0.02 eV in the barrier (at most 8%) and up to 0.13 eV in the binding energy (29% of that one).", "definitions": "A minimum counts if the guest has pulled none of the sheet's atoms from its place and lies within 3.2 Å of the defect's axis, or else only where no other was found. A landing is the lowest such one that an atom dropped from that side relaxed into, which can lie within the sheet, or at which the proposed paths stopped at over 2.1 Å from the middle on that side, if the way from there has the same top. A barrier is the path's top over that landing, so it leaves out the energy to get away again afterwards. The binding energy is the free atom's and the empty sheet's, less that of the deepest minimum that counts, which needn't lie on the path. A height is over the sheet's middle plane, as that lies about the atom. The solid metal is bcc V.", "doubts": ["Some of these results are doubtful; see the notes after them."], "empty_sheet": {"cell": "Mo26S51", "unstrained_lattice_constant_A": 3.172, "faces_are_alike": false, "widest_straight_channel_radius_to_the_nuclei_A": 1.73, "cell_moment_muB": {"r²SCAN+rVV10": 0.0, "HSE06+rVV10": 0.0, "rev-vdW-DF2": 0.0, "RPBE": 0.0}, "highest_filled_and_lowest_empty_level_from_the_upper_vacuum_eV": {"r²SCAN+rVV10": [-5.88, -4.88], "HSE06+rVV10": [-6.18, -4.74]}, "about": "This is the lowest form that was found from starts near the plain cut. One whose atoms have hopped to other sites could be lower.", "largest_move_as_the_opening_relaxed_A": 2.43, "rebuilt": "Its lowest form that was found, which is used here, has moved one S from a height of -1.6 to 0.8 Å."}, "free_atom_moment_muB": {"r²SCAN+rVV10": 5.0, "HSE06+rVV10": 5.0, "rev-vdW-DF2": 5.0, "RPBE": 5.0}, "outcome": "In r²SCAN+rVV10 the opening holds the atom 4.0 eV more tightly than the perfect sheet does, so getting away costs more than passing.", "energies": {"barrier_from_above_eV": {"r²SCAN+rVV10": 0.13, "HSE06+rVV10": 0.02, "rev-vdW-DF2": 0.12, "RPBE": 0.11}, "barrier_from_below_eV": {"r²SCAN+rVV10": 0.32, "HSE06+rVV10": 0.14, "rev-vdW-DF2": 0.4, "RPBE": 0.41}, "binding_energy_eV": {"r²SCAN+rVV10": 6.4, "HSE06+rVV10": 5.78, "rev-vdW-DF2": 6.94, "RPBE": 6.25}, "top_over_the_free_atom_eV": {"r²SCAN+rVV10": -6.08, "HSE06+rVV10": -5.63, "rev-vdW-DF2": -6.55, "RPBE": -5.83}, "deepest_minimum_over_the_solid_metal_eV": {"r²SCAN+rVV10": -1.49}, "top_over_the_solid_metal_eV": {"r²SCAN+rVV10": -1.17}, "deepest_minimum_over_an_adatom_on_the_perfect_sheet_eV": {"r²SCAN+rVV10": -3.96, "HSE06+rVV10": -3.77, "rev-vdW-DF2": -4.29, "RPBE": -4.23}, "top_over_an_adatom_on_the_perfect_sheet_eV": {"r²SCAN+rVV10": -3.64, "HSE06+rVV10": -3.63, "rev-vdW-DF2": -3.89, "RPBE": -3.82}}, "agreement": {"barrier_from_above": "The 4 functionals span 0.11 eV (85% of r²SCAN+rVV10's value), and agree on the sign.", "binding_energy": "The 4 functionals span 1.16 eV (18% of r²SCAN+rVV10's value), and agree on the sign.", "top_over_the_free_atom": "The 4 functionals span 0.92 eV (15% of r²SCAN+rVV10's value), and agree on the sign."}, "landing_from_above": {"height_A": 0.22, "nearest_neighbours_A": {"S": [2.3, 2.3, 2.32, 2.6], "Mo": [2.61, 2.61, 3.26, 3.26]}, "guest_hirshfeld_moment_muB": 0.75, "guest_bader_charge_e": 1.2, "largest_move_of_a_sheet_atom_A": 0.47, "cell_moment_muB": {"r²SCAN+rVV10": 1.0, "HSE06+rVV10": 1.0, "rev-vdW-DF2": 1.0, "RPBE": 1.0}, "highest_filled_and_lowest_empty_level_from_the_upper_vacuum_eV": {"r²SCAN+rVV10": [-5.86, -5.26], "HSE06+rVV10": [-6.13, -5.04]}}, "landing_from_below": {"height_A": -0.21, "nearest_neighbours_A": {"S": [2.24, 2.24, 2.26], "Mo": [2.98, 2.98, 3.15, 3.15, 3.22, 3.22]}, "guest_hirshfeld_moment_muB": 0.68, "guest_bader_charge_e": 1.19, "largest_move_of_a_sheet_atom_A": 0.54, "cell_moment_muB": {"r²SCAN+rVV10": 1.0, "HSE06+rVV10": 1.0, "rev-vdW-DF2": 1.0, "RPBE": 1.0}, "highest_filled_and_lowest_empty_level_from_the_upper_vacuum_eV": {"r²SCAN+rVV10": [-5.96, -5.59], "HSE06+rVV10": [-6.2, -5.47]}}, "top_of_the_path": {"height_A": 0.05, "nearest_neighbours_A": {"S": [2.25, 2.28, 2.29], "Mo": [2.69, 2.73, 3.16, 3.23]}, "guest_hirshfeld_moment_muB": 1.04, "guest_bader_charge_e": 1.18, "largest_move_of_a_sheet_atom_A": 0.48, "cell_moment_muB": {"r²SCAN+rVV10": 1.0, "HSE06+rVV10": 1.0, "rev-vdW-DF2": 1.0, "RPBE": 1.0}, "highest_filled_and_lowest_empty_level_from_the_upper_vacuum_eV": {"r²SCAN+rVV10": [-5.74, -5.47], "HSE06+rVV10": [-6.22, -5.29]}, "energy_of_bending_the_sheet_alone_eV": 0.99}, "path": {"about": "From above to below, in r²SCAN+rVV10, without the finer mesh. Energies count from the landing from above, and the images' include the smearing's entropy.", "steps": [{"minimum_eV": 0.0, "height_A": 0.22, "nearest_neighbours_A": {"S": [2.3, 2.3, 2.32, 2.6], "Mo": [2.61, 2.61, 3.26, 3.26]}}, {"hop": "climbed", "top_eV": 0.14, "images_height_A": [0.22, 0.17, 0.05, -0.09, -0.21], "images_eV": [0.0, 0.04, 0.14, -0.11, -0.17], "images_cell_moment_muB": [1.0, 1.0, 1.0, 1.0, 1.0]}, {"minimum_eV": -0.17, "height_A": -0.21, "nearest_neighbours_A": {"S": [2.24, 2.24, 2.26], "Mo": [2.98, 2.98, 3.15, 3.15, 3.22, 3.22]}}], "crosses_this_far_from_the_axis_A": 0.5}, "structures": {"about": "Cartesian positions in Å, from r²SCAN+rVV10, of the guest and of 24 of the sheet's atoms about its way.", "cell": [[14.276, 8.242, 0.0], [-14.276, 8.242, 0.0], [0.0, 0.0, 17.0]], "empty": ["Mo 3.17 0.05 -0.02", "S 4.70 -0.86 1.54", "S -3.02 1.74 1.44", "S -3.20 1.85 -1.69", "S 1.18 -0.68 0.83", "Mo -1.60 2.76 -0.19", "S 0.07 1.60 -1.20", "S -1.56 4.50 1.46", "S -1.61 4.60 -1.66", "Mo 1.65 2.79 -0.08", "S 3.13 1.86 1.53", "S 3.20 1.80 -1.61", "S 1.57 4.56 1.51", "S 1.64 4.57 -1.62", "Mo -1.59 -2.82 -0.08", "S -0.04 -3.64 1.53", "S 0.04 -3.67 -1.61", "Mo 1.54 -2.77 -0.02", "S -3.16 -3.64 1.51", "S -3.14 -3.70 -1.62", "S -4.68 -0.89 1.46", "S -4.79 -0.90 -1.66", "Mo -3.19 0.00 -0.19", "S -1.35 -0.86 -1.20"], "landing_from_above": ["V -0.65 0.38 0.17", "Mo 3.14 0.06 0.04", "S 4.70 -0.85 1.59", "S -2.61 1.50 1.46", "S -3.20 1.85 -1.72", "S 1.20 -0.69 1.07", "Mo -1.55 2.79 -0.24", "S 0.05 1.70 -1.58", "S -1.55 4.49 1.42", "S -1.59 4.66 -1.73", "Mo 1.58 2.74 -0.09", "S 3.10 1.88 1.55", "S 3.17 1.78 -1.59", "S 1.53 4.54 1.49", "S 1.62 4.55 -1.63", "Mo -1.58 -2.74 -0.09", "S -0.08 -3.63 1.55", "S 0.04 -3.64 -1.59", "Mo 1.52 -2.75 0.04", "S -3.17 -3.59 1.49", "S -3.13 -3.68 -1.63", "S -4.67 -0.91 1.42", "S -4.83 -0.95 -1.73", "Mo -3.19 -0.05 -0.24", "S -1.44 -0.90 -1.58"], "landing_from_below": ["V -0.11 0.06 -0.22", "Mo 3.10 0.02 0.00", "S 4.68 -0.86 1.56", "S -2.96 1.71 1.44", "S -3.18 1.83 -1.68", "S 1.29 -0.75 1.35", "Mo -1.53 2.69 -0.18", "S 0.07 1.75 -1.68", "S -1.53 4.46 1.45", "S -1.60 4.56 -1.65", "Mo 1.56 2.73 -0.10", "S 3.09 1.85 1.51", "S 3.16 1.79 -1.60", "S 1.55 4.52 1.48", "S 1.62 4.55 -1.63", "Mo -1.58 -2.71 -0.10", "S -0.05 -3.60 1.51", "S 0.03 -3.63 -1.60", "Mo 1.53 -2.69 0.00", "S -3.14 -3.60 1.48", "S -3.13 -3.68 -1.63", "S -4.63 -0.90 1.45", "S -4.75 -0.90 -1.65", "Mo -3.09 -0.02 -0.18", "S -1.48 -0.93 -1.68"], "top_of_the_path": ["V -0.44 0.29 0.00", "Mo 3.16 0.05 0.01", "S 4.71 -0.85 1.58", "S -2.91 1.67 1.44", "S -3.20 1.84 -1.70", "S 1.27 -0.73 1.14", "Mo -1.55 2.73 -0.20", "S 0.05 1.74 -1.66", "S -1.54 4.47 1.44", "S -1.60 4.61 -1.68", "Mo 1.58 2.73 -0.11", "S 3.11 1.88 1.52", "S 3.18 1.79 -1.61", "S 1.53 4.51 1.48", "S 1.61 4.56 -1.64", "Mo -1.59 -2.73 -0.07", "S -0.08 -3.62 1.54", "S 0.03 -3.64 -1.58", "Mo 1.53 -2.76 0.03", "S -3.16 -3.60 1.50", "S -3.13 -3.68 -1.62", "S -4.65 -0.90 1.44", "S -4.79 -0.92 -1.69", "Mo -3.14 -0.03 -0.20", "S -1.46 -0.92 -1.62"]}, "notes_on_the_results": {"doubts": ["The top is a crossing of two electronic states, and not a smooth saddle. Other functionals would put that crossing elsewhere, so their single points there are probably too low."]}, "run_times": ["relaxation with r²SCAN+rVV10 in our DFT code (3 atoms): 6 s on 8 vCPUs (AMD EPYC).", "starting structures, relaxed by the learned potential PET-MAD-S 1.6 (77 atoms): 66 s on 4 vCPUs (AMD EPYC).", "r²SCAN+rVV10 relaxations in our DFT code, with searches for lower electronic states, 32 runs (77 to 78 atoms): 94 to 1,934 s each on 16 vCPUs (AMD EPYC, Intel Xeon).", "a search for resting places and paths, by the learned potential PET-MAD-S 1.6 (78 atoms): 193 s on 8 vCPUs (Intel Xeon).", "r²SCAN+rVV10 climbing elastic band in our DFT code, with a search for lower electronic states at its top (78 atoms): 6,403 s on 16 vCPUs (Intel Xeon).", "single points in our DFT code, with searches for lower electronic states, by r²SCAN+rVV10, rev-vdW-DF2, RPBE, 5 runs (1 to 78 atoms): 73 to 1,284 s each on 16 vCPUs (AMD EPYC).", "HSE06+rVV10 single point in our DFT code, started from r²SCAN+rVV10's, with searches for lower electronic states, 3 runs (78 atoms): 32 to 48 s each on one H100.", "single points in our DFT code, with searches for lower electronic states, by r²SCAN+rVV10 (77 atoms): 580 s on 16 vCPUs (AMD EPYC).", "HSE06+rVV10 single point in our DFT code, started from r²SCAN+rVV10's, with searches for lower electronic states, 2 runs (1 to 77 atoms): 24 to 110 s each on one H200.", "r²SCAN+rVV10 relaxation of the solid metal in our DFT code (1 atoms): 11 s on 8 vCPUs (AMD EPYC)."]}